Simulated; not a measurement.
{"formula": "BaGe2As2", "space_group": "P4_2mc", "property": "point defect", "of": {"defect": "Se on As's site"}, "method": {"name": "DD-RSH-CAM supercell at one k-point, with the atoms held where r²SCAN+rVV10 left them after a search in PBEsol, and corrected for its size", "program": "VASP 6.6.1, with our DFT code for the band gap and the permittivities, and pydefect 0.10.1 for the correction", "known_error": "Seventeen donors' levels were 0.19 eV from measured ones on average, but the six deeper than 0.1 eV were 0.4 off and the worst 1.7."}, "notes": ["Charges from +3 to −1 were calculated, in a supercell of 60 atoms whose images lie 11.1 Å apart. There, at one mean-value k-point, away from Γ, VASP relaxed 13 defect structures with PBEsol, and then, with r²SCAN+rVV10, the best at each charge that the defect held. A relaxation stops, often at its first step in the second functional, once it is predicted to gain under 4 meV more in the first or 8 meV in the second, and that gain is counted. One that runs out of steps may have up to 50 meV left. The size correction (after Kumagai and Oba) uses a static permittivity of 17 to 21 by axis.", "Only the nearest neighbours are listed, so longer bonds may be left out.", "A shallow level's depth isn't the hybrid's own, since the model takes its mass and permittivity from the study in r²SCAN."], "caution": "Some of these results are doubtful; see the notes after them.", "values": {"host_band_gap_eV": 0.65, "stable_charges": [1, 0], "transition_levels": [{"charges": "+1/0", "above_valence_band_eV": 0.63, "below_conduction_band_eV": 0.01, "kind": "shallow donor"}]}, "structure": {"cell": {"a": 7.815, "c": 8.663}, "sites": [["Ba", "2a", 0, 0, 0], ["Ba", "2c", 0, 0.5, 0.023], ["Ge", "4e", 0.1633, 0.5, 0.6076], ["Ge", "4e", 0.3346, 0.5, 0.3673], ["As", "8f", 0.2307, 0.2457, 0.7555]], "relaxed_in": "r²SCAN+rVV10", "starting_structure": "a measured one from the Crystallography Open Database"}, "ground_state": {"method": "r²SCAN+rVV10", "program": "our DFT code", "energy_above_hull_meV_per_atom": 0, "magnetic_order": "none"}, "notes_on_the_results": {"notes": ["VASP then ran DD-RSH-CAM on three of the defect's structures and on the perfect cell, with the atoms held. Those are the states that were stable in r²SCAN or might become so, and the hybrid hasn't tested any other charge. The valence-band top is the perfect cell's highest level, moved by r²SCAN's step from its k-point to the true top, and the gap of 0.6 eV is DD-RSH-CAM's by our DFT code. DD-RSH-CAM's share of exact exchange falls from 100% at short range to 8% at long range, which is the inverse of the crystal's electronic permittivity, and is half way between at 0.4 Å.", "As the Fermi level rises through the gap, the defect's charge goes from +1 to 0. (+1/0) is shallow: no deeper state of its electron was found, and a hydrogen-like model with a calculated band mass of 0.3 free-electron masses binds it by roughly 0.011 eV. No negative state was found to be stable in the gap (though the crossing (+1/−1) lies only 0.14 eV inside the conduction band).", "Counting from the valence-band top, the study from r²SCAN+rVV10's energies, in HSE06's gap of 0.7 eV, has (+1/0) shallow, about 0.011 eV from the conduction-band bottom by a hydrogen-like model.", "At a charge of +1, it has 2 Ge at 2.48 Å, where As had 2 Ge at 2.42 Å.", "In DD-RSH-CAM some of the charge is in a band at a charge of 0, so that state is left out.", "At a charge of −1 the extra electrons spread widely from each of the search's usual starting structures that settled in PBEsol, whose conduction band lies too low. So three distorted starting structures were relaxed again at a k-point where that band lies 0.44 eV higher. The lowest structure that kept those electrons localised was relaxed in r²SCAN+rVV10 at the usual k-point, and kept them there too.", "These further numbers aren't settled. A state at a charge of 0 isn't counted, since some of the charge is in a band. If it is counted, then by DD-RSH-CAM's own states, at +1, 0 and −1, (+1/0) lies 0.11 eV below the conduction-band bottom. The energy of so spread an electron depends on the cell. At its one k-point, the perfect crystal's lowest empty level lies 0.13 eV above the conduction-band bottom, and the electron gains up to 0.13 eV by exchange with itself.", "The remaining notes are on the crystal's structure and ground state.", "In r²SCAN+rVV10, a gap as narrow as this crystal's is often half the real one, or less."]}, "run_times": {"this_property": ["Our DFT code, r²SCAN DFPT permittivity and Born charges with their ground state (20 atoms, 5×5×5 k-mesh, further k-points of its own for the field's response): 3.7 min on 16 vCPUs (AMD EPYC).", "Our DFT code, RPA@r²SCAN dielectric matrix at one q-point with its ground state (20 atoms, 1 k-point, 2,207 empty bands, 100 eV screening cutoff): 59 s on 16 vCPUs (AMD EPYC).", "Our DFT code, DD-RSH-CAM single point (20 atoms, 32 k-points): 2.8 min on 32 vCPUs (Intel Xeon).", "Our DFT code, DD-RSH-CAM's screened stand-in single point with band energies (20 atoms, 32 k-points, bands at 1 k-point): 3.0 min on 32 vCPUs (AMD EPYC).", "Our DFT code, r²SCAN single point, 2 runs (20 atoms): 18 s (3×3×3 k-mesh) and 43 s (5×5×5 k-mesh) on 4 vCPUs (AMD EPYC).", "Our DFT code, r²SCAN single point with band energies, 2 runs (20 atoms, 48 k-points): 18 s (bands at 16 k-points) and 30 s (bands at 46 k-points) on 16 vCPUs (AMD EPYC).", "Our DFT code, r²SCAN single point with band energies (20 atoms, 32 k-points, bands at 4 k-points): 26 s on 4 vCPUs (AMD EPYC).", "Our DFT code, HSE06 single point with band energies (20 atoms, 32 k-points, bands at 1 k-point): 2.2 min on 32 vCPUs (AMD EPYC).", "Our DFT code, r²SCAN DFPT Γ-point phonons, permittivity and Born charges with their ground state (20 atoms, 5×5×5 k-mesh, further k-points of its own for the field's response): 7.5 min on 16 vCPUs (AMD EPYC).", "pydefect, finite-size charge corrections, 15 runs: 2 to 3 s each on 4 vCPUs, summing to 38 s.", "Its runs, timed or not, include those on the perfect crystal, and the semilocal search for the defect's structures."]}}